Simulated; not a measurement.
{"formula": "ThS2", "space_group": "Pnma", "property": "relaxed structure and ground state", "method": {"name": "PBE0", "program": "dft", "in_general": "The crystal is relaxed with density functional theory in a plane-wave PAW code, using PBE0, a hybrid functional with a quarter of exact exchange, with spin. DFT starts from a learned potential's guess (PET-MAD or PET-OMat) where that lies near the starting structure, and from the starting structure too where the guess goes far. A few collinear magnetic orders are tried wherever a moment survives, and the relaxation keeps the starting symmetry unless such an order lowers it. All this is at 0 K, for perfectly ordered crystals, without zero-point energy, spin–orbit coupling, a Hubbard U or long-range dispersion forces. Here r²SCAN relaxes each crystal first and searches its magnetic orders. PBE0 then relaxes it again on a coarser k-mesh, and its energy is corrected to the usual mesh by the change that r²SCAN shows between the two. In HSE06, where we tested it, that leaves an error of about 2 meV per atom in an insulator, and up to 20 in a metal. Where both functionals give a crystal no moments and a gap of over 0.15 eV, and r²SCAN shows that the coarser mesh displaces its structure, that is corrected in the same way.", "caveats": ["PBE0 is meant for wide gaps. In our tests, those that it put under 5 eV were 0.5 eV too wide on average, though ZnO's and AgCl's were a little too narrow."]}, "notes": ["Thorium has no stable isotope, so this crystal is radioactive."], "values": {"volume_Å3_per_atom": 22.32, "density_g_per_cm3": 7.34, "formation_energy_eV_per_atom": -2.267, "band_gap_eV": 2.46, "least_direct_gap_eV": 2.46, "magnetic_order": "none"}, "structure": {"cell": {"a": 7.254, "b": 4.288, "c": 8.612}, "sites": [["Th", "4c", 0.2493, 0.25, 0.1174], ["S", "4c", 0.3604, 0.25, 0.4292], ["S", "4c", 0.4713, 0.25, 0.8349]], "relaxed_in": "PBE0", "starting_structure": "a measured one from the Crystallography Open Database", "before_relaxation": {"space_group": "Pnma", "cell": {"a": 7.267, "b": 4.273, "c": 8.615}, "sites": [["Th", "4c", 0.2474, 0.25, 0.1198], ["S", "4c", 0.3597, 0.25, 0.4302], ["S", "4c", 0.4703, 0.25, 0.8338]]}}, "measured": ["Measured at an unlisted temperature: a = 7.267 Å, b = 4.273 Å and c = 8.615 Å (Zeitschrift für Naturforschung A 39, 778, 1984; COD 7222862). The relaxed volume is 0.1% larger. In the measured cell, the relaxed fractional coordinates put every atom within 0.03 Å of its measured place."], "notes_on_the_results": {"notes": ["Relaxed ThS₂: space group Pnma, 12 atoms in the primitive cell, 22.32 Å³ per atom, 7.34 g/cm³", "Neighbours: Th has 9 S at 2.80 to 3.27 Å. S1 has 4 Th (3 at 2.80 and 1 at 2.85 Å). S2 has 5 Th (1 at 2.92, 2 at 2.98 and 2 at 3.27 Å).", "Formation energy: −2.267 eV per atom, from fcc Th (space group Fm-3m) and orthorhombic S₈ (space group Fddd).", "Magnetism: no moments.", "r²SCAN had relaxed the crystal to 22.63 Å³ per atom.", "Band gap (PBE0): 2.46 eV, direct, at Γ. On this structure r²SCAN's gap is 1.36 eV, and direct. PBE0 is meant for wide gaps. In our tests, those that it put under 5 eV were 0.5 eV too wide on average, though ZnO's and AgCl's were a little too narrow."]}, "run_times": {"this_calculation": ["r²SCAN single point, 4 runs (12 atoms): from 6 s (45 k-points) to 14 s (32 k-points, spin-polarised) on 4 vCPUs (AMD EPYC), summing to 43 s.", "r²SCAN relaxation (12 atoms, 32 k-points, 5 steps): 11 s on 4 vCPUs (AMD EPYC).", "PBE0 relaxation (12 atoms, 45 k-points, 4 steps): 63 s on 16 vCPUs (AMD EPYC).", "r²SCAN single point with band energies (12 atoms, 32 k-points, bands at 69 k-points): 6 s on 16 vCPUs (AMD EPYC).", "r²SCAN single point with band energies (12 atoms, 32 k-points, bands at 14 k-points): 7 s on 4 vCPUs (AMD EPYC).", "PBE0 single point with band energies (12 atoms, 72 k-points, bands at 1 k-point): 37 s on 16 vCPUs (Intel Xeon).", "Together these used 32 vCPU-minutes."]}}